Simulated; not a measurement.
{"formula": "TlScF4", "space_group": "C2/c", "property": "refractive index and optical absorption", "method": {"name": "r²SCAN by independent particles, moved to HSE06's gap, without excitons, local fields, phonons or spin–orbit coupling", "program": "dft", "known_error": "In our tests on 54 crystals with direct gaps over 1.2 eV, it missed the refractive index measured below the gap by 3% on average, while Abbe numbers were about a quarter too high, and absorption near the edge was often only half the measured."}, "notes": ["If p, d or f levels of Tl form a band edge, spin–orbit coupling mixes them, which can brighten a weak or forbidden transition, though not one that parity forbids, and can shrink the spread between polarisations.", "The onsets share the error of HSE06's gap. In our tests on ten halides of Tl or Pb, HSE06 without spin–orbit coupling missed the measured gap by 0.3 eV on average, either way.", "In our tests on five halides of Tl or Pb, HSE06's gap with the coupling was 0.4 to 1.0 eV narrower than the measured one.", "The remaining notes are on the crystal's structure and ground state.", "The gap of a halide in r²SCAN is typically 25 to 35% too narrow, by our tests.", "With spin–orbit coupling a gap in r²SCAN is usually too narrow, so it needn't be nearer the real one than the gap without."], "caution": "Some of these results are doubtful; see the notes after them.", "structure": {"cell": {"a": 13.614, "b": 5.314, "c": 5.691, "beta": 107.24}, "sites": [["Tl", "4e", 0, 0.2343, 0.25], ["Sc", "4c", 0.25, 0.25, 0], ["F", "8f", 0.1076, 0.3761, 0.9308], ["F", "8f", 0.2093, 0.0472, 0.6802]], "relaxed_in": "r²SCAN", "starting_structure": "a calculated one from the Alexandria database"}, "values": {"refractive_index_at_long_wavelengths": 1.7, "electronic_permittivity": 2.89, "refractive_index_at_589_nm": 1.73, "refractive_index_at_589_nm_by_polarisation": {"at 52° from c": 1.72, "along b": 1.73, "at 35° from a": 1.74}, "birefringence_at_long_wavelengths": 0.022, "birefringence_at_589_nm": 0.023, "abbe_number": 35, "onset_of_direct_absorption_at_1_per_μm_eV": 5.82, "onset_above_band_gap_eV": 0.31, "onset_of_direct_absorption_at_10_per_μm_eV": 5.91, "direct_absorption_at_589_nm_per_μm": 0, "efficiency_of_an_ideal_solar_cell_0.5_μm_thick_by_direct_absorption_percent": 0.0}, "ground_state": {"method": "r²SCAN", "program": "dft", "energy_above_hull_meV_per_atom": 0, "magnetic_order": "none"}, "notes_on_the_results": {"notes": ["Every transition is moved up by 0.62 eV, which makes the least direct gap 5.64 eV, as in HSE06. The band gap in HSE06 is 5.50 eV, and without phonons nothing is absorbed between the two.", "The transition across r²SCAN's least direct gap, at Γ, is weak: its Kane energy 2|p|²/m is 0.06 eV, as a mean over polarisations. The first transition at that point whose mean Kane energy is 1 eV or more lies 0.18 eV higher.", "Some polarisation reaches 1 per μm at 5.80 eV, and at 6.07 eV all of them do, a spread of 0.27 eV. The first polarisation lies at 8° from c and the last nearly perpendicular to the bc plane, 85° apart.", "Up to 13 eV, the mean ε₂, smoothed by 0.1 eV, has peaks of 3.5 at 6.2 eV, 4.1 at 8.0 eV, 4.2 at 8.4 eV and 2.4 at 11.3 eV.", "Spin–orbit coupling, which is left out, narrows the least direct gap by 0.16 eV, and may move the onsets by as much."]}, "run_times": {"this_property": ["HSE06 single point with band energies (12 atoms, 36 k-points, bands at 2 k-points): 12 s on 16 vCPUs (Intel Xeon).", "r²SCAN single point with independent-particle optics (12 atoms, 100 k-points, 103 bands, k·p interpolation between the k-points): 66 s on 4 vCPUs (Intel Xeon).", "r²SCAN single point with independent-particle optics (12 atoms, 100 k-points, 1 k-point for the optics, 35 empty bands): 17 s on 4 vCPUs (Intel Xeon).", "Together these used 8.7 vCPU-minutes."]}}